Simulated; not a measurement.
{"material": "ErAu₂ on c-BN(001)", "family": "contacts to nitride semiconductors", "design": {"semiconductor": "c-BN", "face": "(001)", "contact": "ErAu2"}, "name": "ErAu₂ on c-BN(001)", "semiconductor": "c-BN", "semiconductor_face": "(001)", "contact": "ErAu2", "contact_structure": "relaxed from COD 1510393", "contact_space_group": "I4/mmm", "spin": "none, so any magnetic order is left out", "terminating_element": null, "segregated_element": null, "method": "Periodic cells of alternating semiconductor and contact, each with two interfaces and its own orientation of the contact, which takes the strain. The learned potential PET-MAD chose each cell's endings and arrangement. Our DFT code then relaxed all but the semiconductor's middle in r²SCAN (PAW, 480 eV). A barrier joins r²SCAN's Fermi level to the bulk's HSE06 band edges through the electrostatic potential in that middle, with spin–orbit coupling in the valence edge. It and the interface energy are means of the cell's two interfaces. The interface energy is against the bulk semiconductor and the strained contact, whose strain energy is the learned potential's, at the chemical potentials given, which are in the middle of any range that is left free, and against the pure element for any added atoms. That with no reservoir has each cell at the potentials that favour it least, of those that the two crystals allow. A relaxation has settled once its forces are under 0.12 eV/Å and the next step promises under 0.03 eV, or once they are under 0.35 eV/Å and two steps have gained under 0.03 eV.", "check_against_measurements": {"summary": "This method failed its comparison with measurements on such contacts. Against published electron barriers of 13 contacts on GaN and AlN, it was 1.16 eV off (root mean square), though studies of n-type and p-type layers differ by more than that among themselves. Within one study, the difference between two contacts was 1.00 eV off, which is worse than the 0.42 eV of predicting none. AlGaN₂, BN, most compounds and interface energies are unchecked. That comparison came before the search was made to favour stoichiometric faces, and a rerun of most of its cases was still worse than predicting none. The calculated gaps of GaN and AlN are 3.15 and 5.61 eV, against a measured 3.43 (Liu et al., MRS Proceedings) and 6.02 (Physical Review B 82, 075208, 2010). So these values are this method's, and aren't known to be a real contact's.", "properties": {}}, "known_limit": "Where our DFT code holds a lanthanide's 4f shell in the core, it uses pslibrary's PAW files with an added f projector. That projector was set by agreement with VASP, so a repeat in VASP isn't wholly independent.", "notes": ["the 4f electrons of Er are held in the core, as for a trivalent atom", "every interface is clean and at 0 K; the search lets the outer 3 to 4 Å of each crystal mix, which for a reactive metal can take up most or all of the contact, as that may be only 11 Å thick", "the search is short and can miss the lowest arrangement, and the barriers have no image lowering or band bending", "the k-mesh is shifted to leave out the zone's centre, so states at a band's very edge aren't sampled; a negative barrier means that the Fermi level lies in the band, and its size is rough", "VASP supplied the band edges' small steps from the k-mesh to the true extrema, and the spin–orbit shift", "the learned potential was given Y in place of Er", "in choosing the cells, any more or less N than a stoichiometric face has was priced at whichever end of the semiconductor's range of chemical potentials favours it least"], "electron_barrier_eV": 3.04, "hole_barrier_eV": 2.74, "hse06_band_gap_eV": 5.78, "interface_energy_J_per_m2": 3.86, "interface_energy_with_no_reservoir_J_per_m2": 4.98, "values_are": "means over the cells", "cells_without_a_result": 0, "barrier_standard_error_eV": 0.19, "barrier_standard_error_is": "from the 0.27 eV by which such a contact's cells usually scatter", "chemical_potentials_against_the_elements_eV": {"B": -1.32, "N": -1.32, "Er": -1.45, "Au": -0.73}, "cells": [{"contact_face": "(001)", "contact_strains_percent": [-1.9, -1.9], "area_angstrom2": 26.1, "formula": "Au12B40Er8N40", "electron_barrier_eV": 3.21, "hole_barrier_eV": 2.57, "interface_energy_J_per_m2": 3.78, "k_mesh": [6, 6, 1], "largest_force_eV_per_angstrom": 0.208, "relaxation_settled": true, "thickest_mixed_layer_angstrom": 0.0, "contact_atoms": 20, "contact_atoms_over_3.6_angstrom_from_the_semiconductors": 16, "structure_from_the_learned_potential": {"lattice_angstrom": [[5.11, 0.0, 0.0], [0.0, 5.11, 0.0], [0.014, -0.013, 35.44]], "species": ["Au", "Au", "Au", "Au", "Er", "Er", "N", "N", "B", "B", "B", "B", "N", "N", "N", "N", "B", "B", "B", "B", "N", "N", "N", "N", "B", "B", "B", "B", "N", "N", "N", "N", "B", "B", "B", "B", "N", "N", "N", "N", "B", "B", "B", "B", "N", "N", "N", "N", "B", "B", "B", "B", "N", "N", "N", "N", "B", "B", "B", "B", "N", "N", "N", "N", "B", "B", "B", "B", "N", "N", "N", "N", "B", "B", "B", "B", "N", "N", "N", "N", "B", "B", "B", "B", "N", "N", "Er", "Er", "Au", "Au", "Au", "Au", "Er", "Er", "Au", "Au", "Au", "Au", "Er", "Er"], "cartesian_positions_angstrom": [[3.816, 5.067, -14.721], [1.283, 2.613, -14.722], [1.256, 0.098, -13.163], [3.845, 2.471, -13.163], [3.805, 4.975, -11.514], [1.291, 2.702, -11.517], [5.104, 3.833, -9.969], [2.55, 3.834, -9.97], [1.279, 3.884, -9.154], [3.821, 3.792, -9.151], [3.413, 1.273, -8.764], [1.695, 1.293, -8.76], [3.84, 2.548, -8.133], [3.838, 5.111, -8.125], [1.262, 0.019, -8.135], [1.266, 2.564, -8.129], [5.114, 2.548, -7.232], [5.104, 0.016, -7.232], [2.554, 5.091, -7.186], [2.549, 2.58, -7.184], [5.11, 3.837, -6.33], [5.11, 1.282, -6.32], [2.552, 1.28, -6.305], [2.557, 3.835, -6.303], [3.844, 3.835, -5.402], [1.27, 3.833, -5.403], [3.841, 1.282, -5.403], [1.266, 1.275, -5.398], [3.836, 2.558, -4.515], [3.84, 5.113, -4.516], [1.276, 5.106, -4.513], [1.275, 2.556, -4.514], [2.557, 2.557, -3.603], [2.559, -0.001, -3.604], [5.11, 2.555, -3.6], [5.113, 0.0, -3.6], [2.555, 3.832, -2.71], [2.555, 1.278, -2.71], [5.11, 3.832, -2.71], [5.11, 1.278, -2.71], [3.832, 1.278, -1.807], [3.832, 3.832, -1.807], [1.278, 1.278, -1.807], [1.278, 3.832, -1.807], [3.832, 2.555, -0.903], [3.832, 5.11, -0.903], [1.278, 2.555, -0.903], [1.278, 5.11, -0.903], [0.0, 0.0, 0.0], [0.0, 2.555, 0.0], [2.555, 0.0, 0.0], [2.555, 2.555, 0.0], [0.0, 1.278, 0.903], [0.0, 3.832, 0.903], [2.555, 1.278, 0.903], [2.555, 3.832, 0.903], [1.278, 3.832, 1.807], [1.278, 1.278, 1.807], [3.832, 3.832, 1.807], [3.832, 1.278, 1.807], [1.278, 5.11, 2.71], [1.278, 2.555, 2.71], [3.832, 5.11, 2.71], [3.832, 2.555, 2.71], [2.555, 2.55, 3.604], [2.556, 0.008, 3.604], [0.002, 2.546, 3.602], [0.001, 0.009, 3.601], [5.113, 3.832, 4.495], [2.557, 3.832, 4.501], [2.56, 1.279, 4.519], [5.116, 1.277, 4.525], [3.858, 3.827, 5.372], [1.258, 3.834, 5.373], [3.828, 1.282, 5.423], [1.293, 1.269, 5.424], [3.839, 2.544, 6.314], [1.278, 0.007, 6.318], [3.822, 0.011, 6.32], [1.289, 2.539, 6.32], [2.565, 2.963, 6.944], [2.55, 4.686, 6.946], [0.048, 2.563, 7.344], [5.064, 5.1, 7.342], [5.109, 1.274, 8.155], [5.11, 3.832, 8.162], [1.135, 5.088, 9.704], [3.979, 2.571, 9.712], [1.373, 2.543, 11.356], [3.745, 0.009, 11.358], [1.229, 5.104, 12.916], [3.887, 2.554, 12.917], [3.817, 5.103, 14.492], [1.3, 2.55, 14.492], [1.266, 5.111, 16.054], [3.853, 2.544, 16.054], [3.828, 5.091, 17.581], [1.294, 2.562, 17.581], [1.277, 5.119, 19.141], [3.845, 2.53, 19.14]]}, "structure_relaxed_in_r2scan": {"lattice_angstrom": [[5.11, 0.0, 0.0], [0.0, 5.11, 0.0], [0.004, -0.002, 34.968]], "species": ["Au", "Au", "Au", "Au", "Er", "Er", "N", "N", "B", "B", "B", "B", "N", "N", "N", "N", "B", "B", "B", "B", "N", "N", "N", "N", "B", "B", "B", "B", "N", "N", "N", "N", "B", "B", "B", "B", "N", "N", "N", "N", "B", "B", "B", "B", "N", "N", "N", "N", "B", "B", "B", "B", "N", "N", "N", "N", "B", "B", "B", "B", "N", "N", "N", "N", "B", "B", "B", "B", "N", "N", "N", "N", "B", "B", "B", "B", "N", "N", "N", "N", "B", "B", "B", "B", "N", "N", "Er", "Er", "Au", "Au", "Au", "Au", "Er", "Er", "Au", "Au", "Au", "Au", "Er", "Er"], "cartesian_positions_angstrom": [[3.824, 5.03, -14.569], [1.294, 2.637, -14.57], [1.272, 0.154, -13.043], [3.848, 2.402, -13.043], [3.828, 4.923, -11.468], [1.293, 2.742, -11.469], [5.115, 3.83, -9.969], [2.561, 3.832, -9.972], [1.286, 3.889, -9.144], [3.835, 3.776, -9.144], [3.411, 1.269, -8.791], [1.694, 1.282, -8.787], [3.834, 2.542, -8.135], [3.838, 5.1, -8.134], [1.274, 0.009, -8.129], [1.269, 2.564, -8.131], [5.108, 2.54, -7.25], [5.108, 0.011, -7.248], [2.558, 5.088, -7.201], [2.551, 2.582, -7.202], [5.109, 3.829, -6.336], [5.11, 1.277, -6.324], [2.553, 1.281, -6.309], [2.554, 3.835, -6.305], [3.842, 3.831, -5.416], [1.266, 3.832, -5.418], [3.837, 1.278, -5.417], [1.272, 1.279, -5.416], [3.834, 2.555, -4.512], [3.837, 5.108, -4.513], [1.274, 5.109, -4.517], [1.271, 2.558, -4.514], [2.552, 2.556, -3.612], [2.554, -0.001, -3.612], [5.11, 2.555, -3.608], [5.113, -0.0, -3.608], [2.555, 3.832, -2.71], [2.555, 1.278, -2.71], [5.11, 3.832, -2.71], [5.11, 1.278, -2.71], [3.832, 1.278, -1.807], [3.832, 3.832, -1.807], [1.278, 1.278, -1.807], [1.278, 3.832, -1.807], [3.832, 2.555, -0.903], [3.832, 5.11, -0.903], [1.278, 2.555, -0.903], [1.278, 5.11, -0.903], [0.0, 0.0, 0.0], [0.0, 2.555, 0.0], [2.555, 0.0, 0.0], [2.555, 2.555, 0.0], [0.0, 1.278, 0.903], [0.0, 3.832, 0.903], [2.555, 1.278, 0.903], [2.555, 3.832, 0.903], [1.278, 3.832, 1.807], [1.278, 1.278, 1.807], [3.832, 3.832, 1.807], [3.832, 1.278, 1.807], [1.278, 5.11, 2.71], [1.278, 2.555, 2.71], [3.832, 5.11, 2.71], [3.832, 2.555, 2.71], [2.554, 2.55, 3.614], [2.554, 0.002, 3.614], [0.001, 2.544, 3.612], [0.001, 0.009, 3.614], [5.115, 3.83, 4.505], [2.565, 3.832, 4.506], [2.559, 1.276, 4.519], [5.113, 1.278, 4.531], [3.862, 3.831, 5.402], [1.262, 3.833, 5.396], [3.824, 1.283, 5.446], [1.293, 1.271, 5.445], [3.848, 2.551, 6.331], [1.272, 0.0, 6.329], [3.824, 0.006, 6.334], [1.296, 2.549, 6.333], [2.57, 2.974, 6.991], [2.55, 4.692, 6.992], [0.058, 2.563, 7.347], [5.061, 5.109, 7.346], [5.114, 1.28, 8.174], [5.113, 3.836, 8.179], [1.096, 5.104, 9.675], [4.025, 2.566, 9.676], [1.434, 2.55, 11.254], [3.687, 0.009, 11.256], [1.205, 5.109, 12.784], [3.918, 2.557, 12.785], [3.815, 5.106, 14.31], [1.309, 2.56, 14.31], [1.261, 5.126, 15.822], [3.864, 2.539, 15.822], [3.822, 5.086, 17.365], [1.303, 2.578, 17.365], [1.277, 5.134, 18.876], [3.849, 2.529, 18.876]]}}, {"contact_face": "(112)", "contact_strains_percent": [-1.2, -1.9], "area_angstrom2": 26.1, "formula": "Au10B40Er8N40", "electron_barrier_eV": 2.87, "hole_barrier_eV": 2.91, "interface_energy_J_per_m2": 3.95, "rough_electron_barriers_at_the_semiconductors_upper_and_lower_faces_from_the_field_in_its_middle_eV": [2.64, 3.1], "k_mesh": [6, 6, 1], "largest_force_eV_per_angstrom": 0.337, "relaxation_settled": true, "thickest_mixed_layer_angstrom": 0.0, "contact_atoms": 18, "contact_atoms_over_3.6_angstrom_from_the_semiconductors": 13, "structure_from_the_learned_potential": {"lattice_angstrom": [[5.11, 0.0, 0.0], [0.0, 5.11, 0.0], [-0.361, -2.232, 34.396]], "species": ["Er", "Au", "Au", "Er", "Er", "N", "N", "B", "B", "B", "B", "N", "N", "N", "N", "B", "B", "B", "B", "N", "N", "N", "N", "B", "B", "B", "B", "N", "N", "N", "N", "B", "B", "B", "B", "N", "N", "N", "N", "B", "B", "B", "B", "N", "N", "N", "N", "B", "B", "B", "B", "N", "N", "N", "N", "B", "B", "B", "B", "N", "N", "N", "N", "B", "B", "B", "B", "N", "N", "N", "N", "B", "B", "B", "B", "N", "N", "N", "N", "B", "B", "B", "B", "N", "N", "Er", "Er", "Au", "Au", "Er", "Au", "Au", "Er", "Au", "Au", "Er", "Au", "Au"], "cartesian_positions_angstrom": [[4.64, 4.592, -14.661], [3.731, 2.024, -13.437], [1.956, 4.467, -13.182], [1.25, 1.939, -11.798], [3.866, 4.829, -11.09], [2.561, 1.273, -9.981], [5.108, 1.276, -9.978], [1.274, 1.269, -9.153], [3.838, 1.361, -9.148], [0.865, 3.834, -8.77], [4.245, 3.836, -8.722], [1.287, 5.107, -8.138], [1.288, 2.554, -8.138], [3.817, 0.007, -8.12], [3.822, 2.559, -8.11], [2.554, 5.104, -7.228], [2.548, 2.566, -7.221], [0.003, 0.021, -7.184], [0.009, 2.531, -7.176], [2.552, 1.278, -6.328], [2.556, 3.834, -6.318], [0.006, 3.832, -6.304], [0.005, 1.275, -6.297], [3.824, 1.277, -5.405], [3.829, 3.834, -5.403], [1.289, 3.835, -5.398], [1.292, 1.276, -5.4], [3.83, 2.554, -4.514], [3.833, 0.001, -4.512], [1.283, 2.553, -4.511], [1.284, 5.112, -4.51], [2.558, 2.556, -3.603], [2.558, -0.001, -3.604], [5.112, 2.553, -3.606], [5.115, 0.003, -3.607], [2.555, 3.832, -2.71], [2.555, 1.278, -2.71], [5.11, 3.832, -2.71], [5.11, 1.278, -2.71], [3.832, 1.278, -1.807], [3.832, 3.832, -1.807], [1.278, 1.278, -1.807], [1.278, 3.832, -1.807], [3.832, 2.555, -0.903], [3.832, 5.11, -0.903], [1.278, 2.555, -0.903], [1.278, 5.11, -0.903], [0.0, 0.0, 0.0], [0.0, 2.555, 0.0], [2.555, 0.0, 0.0], [2.555, 2.555, 0.0], [0.0, 1.278, 0.903], [0.0, 3.832, 0.903], [2.555, 1.278, 0.903], [2.555, 3.832, 0.903], [1.278, 3.832, 1.807], [1.278, 1.278, 1.807], [3.832, 3.832, 1.807], [3.832, 1.278, 1.807], [1.278, 5.11, 2.71], [1.278, 2.555, 2.71], [3.832, 5.11, 2.71], [3.832, 2.555, 2.71], [2.552, 2.557, 3.601], [2.554, -0.001, 3.598], [0.004, 2.554, 3.6], [0.003, 0.002, 3.6], [0.003, 3.833, 4.509], [2.551, 1.276, 4.508], [2.553, 3.836, 4.516], [0.002, 1.276, 4.518], [3.844, 3.827, 5.388], [3.82, 1.278, 5.387], [1.269, 3.834, 5.4], [1.288, 1.274, 5.402], [3.832, 2.552, 6.306], [3.83, 5.109, 6.311], [1.277, 2.554, 6.324], [1.277, 5.107, 6.336], [2.554, 2.702, 7.159], [5.079, 0.161, 7.164], [0.001, 2.413, 7.168], [2.584, 4.939, 7.17], [5.078, 1.3, 8.125], [2.587, 3.795, 8.128], [1.255, 5.086, 9.412], [3.862, 2.567, 9.666], [3.389, 0.069, 11.383], [1.466, 2.413, 11.447], [0.694, 4.923, 12.885], [4.306, 2.383, 13.29], [3.21, 4.917, 14.439], [1.82, 2.366, 15.058], [0.602, 4.923, 15.967], [4.363, 2.365, 16.643], [3.147, 4.92, 17.54], [1.76, 2.371, 18.153], [0.668, 4.918, 19.274]]}, "structure_relaxed_in_r2scan": {"lattice_angstrom": [[5.11, 0.0, 0.0], [0.0, 5.11, 0.0], [-0.303, -2.174, 33.981]], "species": ["Er", "Au", "Au", "Er", "Er", "N", "N", "B", "B", "B", "B", "N", "N", "N", "N", "B", "B", "B", "B", "N", "N", "N", "N", "B", "B", "B", "B", "N", "N", "N", "N", "B", "B", "B", "B", "N", "N", "N", "N", "B", "B", "B", "B", "N", "N", "N", "N", "B", "B", "B", "B", "N", "N", "N", "N", "B", "B", "B", "B", "N", "N", "N", "N", "B", "B", "B", "B", "N", "N", "N", "N", "B", "B", "B", "B", "N", "N", "N", "N", "B", "B", "B", "B", "N", "N", "Er", "Er", "Au", "Au", "Er", "Au", "Au", "Er", "Au", "Au", "Er", "Au", "Au"], "cartesian_positions_angstrom": [[4.703, 4.458, -14.525], [3.687, 1.891, -13.48], [1.982, 4.374, -13.079], [1.27, 1.845, -11.76], [3.88, 4.84, -11.05], [2.564, 1.27, -9.989], [5.113, 1.28, -9.997], [1.276, 1.25, -9.156], [3.84, 1.366, -9.138], [0.83, 3.831, -8.749], [4.214, 3.834, -8.825], [1.284, 5.105, -8.137], [1.28, 2.557, -8.139], [3.833, 0.023, -8.117], [3.835, 2.564, -8.117], [2.558, 5.099, -7.249], [2.554, 2.573, -7.248], [-0.01, 0.027, -7.2], [-0.005, 2.525, -7.201], [2.555, 1.28, -6.34], [2.556, 3.836, -6.316], [-0.005, 3.827, -6.312], [0.004, 1.279, -6.304], [3.823, 1.279, -5.414], [3.831, 3.828, -5.411], [1.276, 3.834, -5.414], [1.289, 1.273, -5.417], [3.827, 2.552, -4.514], [3.831, -0.0, -4.515], [1.283, 2.55, -4.517], [1.281, 5.112, -4.515], [2.556, 2.556, -3.61], [2.554, -0.001, -3.612], [5.109, 2.554, -3.616], [5.114, -0.0, -3.614], [2.555, 3.832, -2.71], [2.555, 1.278, -2.71], [5.11, 3.832, -2.71], [5.11, 1.278, -2.71], [3.832, 1.278, -1.807], [3.832, 3.832, -1.807], [1.278, 1.278, -1.807], [1.278, 3.832, -1.807], [3.832, 2.555, -0.903], [3.832, 5.11, -0.903], [1.278, 2.555, -0.903], [1.278, 5.11, -0.903], [0.0, 0.0, 0.0], [0.0, 2.555, 0.0], [2.555, 0.0, 0.0], [2.555, 2.555, 0.0], [0.0, 1.278, 0.903], [0.0, 3.832, 0.903], [2.555, 1.278, 0.903], [2.555, 3.832, 0.903], [1.278, 3.832, 1.807], [1.278, 1.278, 1.807], [3.832, 3.832, 1.807], [3.832, 1.278, 1.807], [1.278, 5.11, 2.71], [1.278, 2.555, 2.71], [3.832, 5.11, 2.71], [3.832, 2.555, 2.71], [2.553, 2.556, 3.606], [2.555, -0.001, 3.606], [0.002, 2.556, 3.605], [0.001, -0.002, 3.606], [0.002, 3.831, 4.513], [2.558, 1.277, 4.511], [2.554, 3.833, 4.514], [-0.001, 1.276, 4.511], [3.841, 3.831, 5.404], [3.827, 1.28, 5.41], [1.27, 3.835, 5.411], [1.284, 1.275, 5.412], [3.833, 2.556, 6.313], [3.831, 5.11, 6.318], [1.281, 2.555, 6.322], [1.276, 5.109, 6.33], [2.551, 2.709, 7.164], [5.076, 0.096, 7.204], [0.012, 2.473, 7.195], [2.58, 4.95, 7.173], [5.093, 1.313, 8.141], [2.579, 3.802, 8.159], [1.258, 5.102, 9.399], [3.911, 2.626, 9.613], [3.426, 0.13, 11.29], [1.537, 2.371, 11.437], [0.676, 4.841, 12.792], [4.427, 2.309, 13.32], [3.214, 4.834, 14.291], [1.878, 2.29, 14.918], [0.666, 4.837, 15.774], [4.42, 2.29, 16.457], [3.208, 4.845, 17.309], [1.874, 2.304, 17.916], [0.739, 4.835, 18.994]]}}], "notes_on_the_results": {"notes": ["the search could add or remove atoms at the chemical potentials given, as if from a reservoir, and the interface energy includes what that gained; had the two crystals been their only source, with pure elements left over, the same cells would give 4.98 J/m², or less if those elements reacted in turn"]}, "run_times": ["structure search with the learned potential PET-MAD, 2 runs (98 to 100 atoms): 574 to 665 s each on 16 vCPUs (AMD EPYC).", "r²SCAN relaxation in our DFT code, 2 runs (98 to 100 atoms): 181 to 227 s each on 16 vCPUs (AMD EPYC, Intel Xeon).", "r²SCAN single point in our DFT code (100 atoms): 291 s on 16 vCPUs (Intel Xeon).", "r²SCAN single point in our DFT code (98 atoms): 55 s on 16 vCPUs (AMD EPYC)."]}